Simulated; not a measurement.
{"formula": "Na5TaS4Br2", "space_group": "Amm2", "property": "refractive index and optical absorption", "method": {"name": "r²SCAN+rVV10 by independent particles, moved to HSE06's gap, without excitons, local fields, phonons or spin–orbit coupling", "program": "dft", "known_error": "In our tests on 54 crystals with direct gaps over 1.2 eV, it missed the refractive index measured below the gap by 3% on average, while Abbe numbers were about a quarter too high, and absorption near the edge was often only half the measured."}, "notes": ["The onsets share the error of HSE06's gap. We have no test on such crystals, and in our tests on other compounds of early transition metals HSE06 was usually wider than the measured gap, mostly an edge of absorption, by 0.4 to 1.0 eV.", "Coordinates of k are in the reciprocal axes of the conventional cell.", "The remaining notes are on the crystal's structure and ground state.", "The gap in r²SCAN+rVV10 is typically 20 to 30% too narrow, by our tests."], "values": {"refractive_index_at_long_wavelengths": 1.92, "electronic_permittivity": 3.67, "refractive_index_at_589_nm": 1.99, "refractive_index_at_589_nm_by_polarisation": {"along a": 1.97, "along b": 2.0, "along c": 2.02}, "birefringence_at_long_wavelengths": 0.042, "birefringence_at_589_nm": 0.053, "abbe_number": 15, "onset_of_direct_absorption_at_1_per_μm_eV": 3.65, "onset_above_band_gap_eV": 0.03, "onset_of_direct_absorption_at_10_per_μm_eV": 4.04, "direct_absorption_at_589_nm_per_μm": 0, "efficiency_of_an_ideal_solar_cell_0.5_μm_thick_by_direct_absorption_percent": 0.7}, "structure": {"cell": {"a": 8.305, "b": 11.003, "c": 6.88}, "sites": [["Na", "2a", 0, 0, 0], ["Na", "8f", 0.2633, 0.1927, 0.4762], ["Ta", "2b", 0.5, 0, -0.0042], ["S", "4c", 0.2814, 0, 0.1954], ["S", "4e", 0.5, 0.1649, 0.7944], ["Br", "4d", 0, 0.1919, 0.7386]], "relaxed_in": "r²SCAN+rVV10", "starting_structure": "a calculated one from the Alexandria database"}, "ground_state": {"method": "r²SCAN+rVV10", "program": "dft", "energy_above_hull_meV_per_atom": 46, "magnetic_order": "none"}, "notes_on_the_results": {"notes": ["Every transition is moved up by 0.65 eV, which makes the least direct gap 3.65 eV, as in HSE06. The band gap in HSE06 is 3.62 eV, and without phonons nothing is absorbed between the two.", "The transition across r²SCAN+rVV10's least direct gap, at the zone-boundary point k = (0, 1, 0), is allowed: its Kane energy 2|p|²/m is 1.10 eV, as a mean over polarisations (0.00 along a, 3.3 along b and 0.00 along c).", "Some polarisation reaches 1 per μm at 3.65 eV, and at 3.93 eV all of them do, a spread of 0.28 eV. By axis, it is first reached at 3.76 eV along a, 3.65 eV along b and 3.93 eV along c.", "Up to 11 eV, the mean ε₂, smoothed by 0.1 eV, has peaks of 3.6 at 4.5 eV, 4.2 at 5.3 eV, 4.4 at 7.8 eV and 4.1 at 9.5 eV."]}, "run_times": {"this_property": ["HSE06 single point with band energies (12 atoms, 36 k-points, bands at 3 k-points): 20 s on 16 vCPUs (Intel Xeon).", "r²SCAN+rVV10 single point with independent-particle optics (12 atoms, 60 k-points, 30-point k-mesh for the optics, 110 bands, k·p interpolation between the k-points): 2.2 min on 4 vCPUs (Intel Xeon).", "r²SCAN+rVV10 single point with independent-particle optics (12 atoms, 60 k-points, 1 k-point for the optics, 30 empty bands): 68 s on 4 vCPUs (Intel Xeon).", "Together these used 19 vCPU-minutes."]}}